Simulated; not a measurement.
{"formula": "Ba3MgSb2O9", "space_group": "P6_3/mmc", "property": "permittivity and refractive index", "units": {}, "notes": ["The starting structure is a measured one from the Crystallography Open Database, with 30 atoms in the primitive cell.", "A method without structure_from relaxed the crystal itself. Its time sums all of its runs on this crystal, with any search of magnetic orders. A method with structure_from starts from that ground state, whose runs its time leaves out, and so does one with relaxed_again_from, which then relaxes the crystal by its own method. Runs on elements and free atoms, which many crystals share, are mostly left out too. Machines differ, so like runs' times can differ severalfold. K-points are counted before symmetry."], "notes_on_several_methods": [{"methods": ["B3LYP", "HSE06", "HSE06+D3", "HSEsol", "PBE0", "r²SCAN0", "r²SCANh"], "note": "The force constants come from a coarser k-mesh than usual, and are corrected by the change that r²SCAN shows between the two."}, {"methods": ["B3LYP", "HSE06", "HSE06+D3", "HSEsol", "PBE0", "r²SCAN0", "r²SCANh"], "note": "Those differ slightly, which adds to the error of any difference between the runs, and can by itself fail a check."}], "caution": "Some of these results are doubtful; see the notes after them.", "calculated": {"the local density approximation": [{"method": "LDA", "program": "our DFT code", "structure_from": "LDA", "calculation": "the dielectric response", "qualified_as": {"refractive index": "of the electrons alone, at long wavelengths", "birefringence": "of the electrons alone, at long wavelengths; in size"}, "values": {"static permittivity": 18.9, "electronic permittivity": 4.05, "refractive index": 2.01, "birefringence": 0.0292}, "details": {"static permittivity": "a mean over directions, with 17.2 along a and 22.3 along c of the calculated P6_3/mmc cell", "electronic permittivity": "a mean over directions, with 4.01 along a and 4.13 along c of the calculated P6_3/mmc cell", "refractive index": "a mean over directions, with 2 along a and 2.03 along c of the calculated P6_3/mmc cell"}, "vCPU_hours": 0.68, "longest_run": "Our DFT code, LDA DFPT Γ-point phonons, permittivity and Born charges with their ground state (30 atoms, 32 k-points, 32-point k-mesh for the density and further k-points of its own for the field's response): 2.6 min on 16 vCPUs (Intel Xeon)"}], "GGAs": [{"method": "BLYP", "program": "our DFT code", "structure_from": "BLYP", "calculation": "the dielectric response", "qualified_as": {"refractive index": "of the electrons alone, at long wavelengths", "birefringence": "of the electrons alone, at long wavelengths; in size"}, "caution": "Some of these results are doubtful; see the notes after them.", "values": {"electronic permittivity": 3.92, "refractive index": 1.98, "birefringence": 0.0468}, "details": {"electronic permittivity": "a mean over directions, with 3.86 along a and 4.05 along c of the calculated P6_3/mmc cell", "refractive index": "a mean over directions, with 1.96 along a and 2.01 along c of the calculated P6_3/mmc cell"}, "vCPU_hours": 0.52, "longest_run": "Our DFT code, BLYP DFPT Γ-point phonons, permittivity and Born charges with their ground state (30 atoms, 50 k-points, 50-point k-mesh for the density and further k-points of its own for the field's response): 2.0 min on 16 vCPUs (Intel Xeon)", "notes_on_the_results": {"notes": ["The static permittivity is too unsure to count as a result.", "A vibration at Γ is imaginary, at 39i cm⁻¹, so in BLYP the crystal would distort, unless zero-point motion or heat holds it.", "Other imaginary ones lie at 30i cm⁻¹."]}}, {"method": "PBE", "program": "our DFT code", "structure_from": "PBE", "calculation": "the dielectric response", "qualified_as": {"refractive index": "of the electrons alone, at long wavelengths", "birefringence": "of the electrons alone, at long wavelengths; in size"}, "caution": "Some of these results are doubtful; see the notes after them.", "values": {"static permittivity": 23.1, "electronic permittivity": 4.0, "refractive index": 2.0, "birefringence": 0.0401}, "details": {"static permittivity": "a mean over directions, with 20.7 along a and 27.8 along c of the calculated P6_3/mmc cell", "electronic permittivity": "a mean over directions, with 3.94 along a and 4.1 along c of the calculated P6_3/mmc cell", "refractive index": "a mean over directions, with 1.99 along a and 2.03 along c of the calculated P6_3/mmc cell"}, "vCPU_hours": 2.3, "longest_run": "Our DFT code, PBE DFPT Γ-point phonons, permittivity and Born charges with their ground state (30 atoms, 50 k-points, 72-point k-mesh for the field's response in a reduced basis): 8.6 min on 16 vCPUs (Intel Xeon)", "notes_on_the_results": {"notes": ["The lowest frequency is too near zero to tell whether the crystal would distort, since for such a vibration a real one under 20 cm⁻¹ can't be told from an imaginary one."]}}, {"method": "PBEsol", "program": "our DFT code", "structure_from": "PBEsol", "calculation": "the dielectric response", "qualified_as": {"refractive index": "of the electrons alone, at long wavelengths", "birefringence": "of the electrons alone, at long wavelengths; in size"}, "caution": "Some of these results are doubtful; see the notes after them.", "values": {"static permittivity": 20.8, "electronic permittivity": 4.06, "refractive index": 2.01, "birefringence": 0.0338}, "details": {"static permittivity": "a mean over directions, with 18.8 along a and 24.7 along c of the calculated P6_3/mmc cell", "electronic permittivity": "a mean over directions, with 4.01 along a and 4.15 along c of the calculated P6_3/mmc cell", "refractive index": "a mean over directions, with 2 along a and 2.04 along c of the calculated P6_3/mmc cell"}, "vCPU_hours": 0.56, "longest_run": "Our DFT code, PBEsol DFPT Γ-point phonons, permittivity and Born charges with their ground state (30 atoms, 32 k-points, 32-point k-mesh for the density and further k-points of its own for the field's response): 2.1 min on 16 vCPUs (Intel Xeon)", "notes_on_the_results": {"notes": ["The k-mesh may be coarse for the vibrations. It wasn't refined further, since a small error in their forces would change the static permittivity by under 4%."]}}, {"method": "revPBE", "program": "our DFT code", "structure_from": "revPBE", "calculation": "the dielectric response", "qualified_as": {"refractive index": "of the electrons alone, at long wavelengths", "birefringence": "of the electrons alone, at long wavelengths; in size"}, "caution": "Some of these results are doubtful; see the notes after them.", "values": {"static permittivity": 26.1, "electronic permittivity": 3.96, "refractive index": 1.99, "birefringence": 0.0444}, "details": {"static permittivity": "a mean over directions, with 23.4 along a and 31.6 along c of the calculated P6_3/mmc cell", "electronic permittivity": "a mean over directions, with 3.9 along a and 4.08 along c of the calculated P6_3/mmc cell", "refractive index": "a mean over directions, with 1.97 along a and 2.02 along c of the calculated P6_3/mmc cell"}, "vCPU_hours": 0.49, "longest_run": "Our DFT code, revPBE DFPT Γ-point phonons, permittivity and Born charges with their ground state (30 atoms, 50 k-points, 50-point k-mesh for the density and further k-points of its own for the field's response): 1.9 min on 16 vCPUs (Intel Xeon)", "notes_on_the_results": {"notes": ["No mean frequency of the polar vibrations is given, since the lowest vibration came out imaginary.", "Other imaginary ones lie at 14i cm⁻¹.", "The lowest frequency is too near zero to tell whether the crystal would distort, since for such a vibration a real one under 32 cm⁻¹ can't be told from an imaginary one."]}}, {"method": "RPBE", "program": "our DFT code", "structure_from": "RPBE", "calculation": "the dielectric response", "qualified_as": {"refractive index": "of the electrons alone, at long wavelengths", "birefringence": "of the electrons alone, at long wavelengths; in size"}, "caution": "Some of these results are doubtful; see the notes after them.", "values": {"electronic permittivity": 3.95, "refractive index": 1.99, "birefringence": 0.0459}, "details": {"electronic permittivity": "a mean over directions, with 3.89 along a and 4.07 along c of the calculated P6_3/mmc cell", "refractive index": "a mean over directions, with 1.97 along a and 2.02 along c of the calculated P6_3/mmc cell"}, "vCPU_hours": 0.64, "longest_run": "Our DFT code, RPBE DFPT Γ-point phonons, permittivity and Born charges with their ground state (30 atoms, 50 k-points, 50-point k-mesh for the density and further k-points of its own for the field's response): 2.4 min on 16 vCPUs (Intel Xeon)", "notes_on_the_results": {"notes": ["The static permittivity is too unsure to count as a result.", "A vibration at Γ is imaginary, at 35i cm⁻¹, so in RPBE the crystal would distort, unless zero-point motion or heat holds it.", "Other imaginary ones lie at 17i cm⁻¹."]}}], "GGAs with dispersion forces": [{"method": "PBE+D3", "program": "our DFT code", "structure_from": "PBE+D3", "calculation": "the dielectric response", "qualified_as": {"refractive index": "of the electrons alone, at long wavelengths", "birefringence": "of the electrons alone, at long wavelengths; in size"}, "values": {"static permittivity": 20.1, "electronic permittivity": 4.01, "refractive index": 2.0, "birefringence": 0.0364}, "details": {"static permittivity": "a mean over directions, with 18.2 along a and 23.7 along c of the calculated P6_3/mmc cell", "electronic permittivity": "a mean over directions, with 3.96 along a and 4.1 along c of the calculated P6_3/mmc cell", "refractive index": "a mean over directions, with 1.99 along a and 2.03 along c of the calculated P6_3/mmc cell"}, "vCPU_hours": 1.8, "longest_run": "Our DFT code, PBE+D3 DFPT Γ-point phonons, permittivity and Born charges with their ground state (30 atoms, 50 k-points, 72-point k-mesh for the field's response in a reduced basis): 6.8 min on 16 vCPUs (AMD EPYC)"}, {"method": "revPBE+D3", "program": "our DFT code", "structure_from": "revPBE+D3", "calculation": "the dielectric response", "qualified_as": {"refractive index": "of the electrons alone, at long wavelengths", "birefringence": "of the electrons alone, at long wavelengths; in size"}, "values": {"static permittivity": 19.8, "electronic permittivity": 3.98, "refractive index": 2.0, "birefringence": 0.0356}, "details": {"static permittivity": "a mean over directions, with 18.1 along a and 23.3 along c of the calculated P6_3/mmc cell", "electronic permittivity": "a mean over directions, with 3.93 along a and 4.08 along c of the calculated P6_3/mmc cell", "refractive index": "a mean over directions, with 1.98 along a and 2.02 along c of the calculated P6_3/mmc cell"}, "vCPU_hours": 0.24, "longest_run": "Our DFT code, revPBE+D3 DFPT Γ-point phonons, permittivity and Born charges with their ground state (30 atoms, 50 k-points, 50-point k-mesh for the density and further k-points of its own for the field's response): 54 s on 16 vCPUs (AMD EPYC)"}], "meta-GGAs": [{"method": "r²SCAN", "program": "our DFT code", "structure_from": "r²SCAN", "calculation": "the dielectric response", "qualified_as": {"refractive index": "of the electrons alone, at long wavelengths", "birefringence": "of the electrons alone, at long wavelengths; in size"}, "values": {"static permittivity": 17.2, "electronic permittivity": 3.69, "refractive index": 1.92, "birefringence": 0.0293}, "details": {"static permittivity": "a mean over directions, with 15.8 along a and 20 along c of the calculated P6_3/mmc cell", "electronic permittivity": "a mean over directions, with 3.65 along a and 3.76 along c of the calculated P6_3/mmc cell", "refractive index": "a mean over directions, with 1.91 along a and 1.94 along c of the calculated P6_3/mmc cell"}, "vCPU_hours": 0.66, "longest_run": "Our DFT code, r²SCAN DFPT Γ-point phonons, permittivity and Born charges with their ground state (30 atoms, 32 k-points, further k-points of its own for the field's response): 2.5 min on 16 vCPUs (Intel Xeon)"}, {"method": "r²SCAN", "program": "VASP 6.6.1", "structure_from": "r²SCAN", "calculation": "the dielectric response", "qualified_as": {"refractive index": "of the electrons alone, at long wavelengths", "birefringence": "of the electrons alone, at long wavelengths; in size"}, "notes": ["VASP calculated the response to a field from finite fields, and the vibrations at Γ from displacements in r²SCAN, for the crystal as our DFT code relaxed it."], "values": {"static permittivity": 17.1, "electronic permittivity": 3.68, "refractive index": 1.92, "birefringence": 0.03}, "details": {"static permittivity": "a mean over directions, with 15.7 along a and 19.8 along c of the calculated P6_3/mmc cell", "electronic permittivity": "a mean over directions, with 3.64 along a and 3.76 along c of the calculated P6_3/mmc cell", "refractive index": "a mean over directions, with 1.91 along a and 1.94 along c of the calculated P6_3/mmc cell"}}, {"method": "r²SCAN", "program": "our DFT code", "structure_from": "r²SCAN+rVV10", "calculation": "the dielectric response", "qualified_as": {"refractive index": "of the electrons alone, at long wavelengths", "birefringence": "of the electrons alone, at long wavelengths; in size"}, "values": {"electronic permittivity": 3.7, "refractive index": 1.92, "birefringence": 0.0279}, "details": {"electronic permittivity": "a mean over directions, with 3.66 along a and 3.77 along c of the calculated P6_3/mmc cell", "refractive index": "a mean over directions, with 1.91 along a and 1.94 along c of the calculated P6_3/mmc cell"}, "vCPU_hours": 0.35, "longest_run": "Our DFT code, r²SCAN+rVV10 finite-difference Γ-point phonons with their ground state (30 atoms, 32 k-points): 61 s on 16 vCPUs (AMD EPYC)", "time_is_shared_with": ["r²SCAN+rVV10"]}, {"method": "r²SCAN", "program": "our DFT code", "structure_from": "r²SCAN+D4", "calculation": "the dielectric response", "qualified_as": {"refractive index": "of the electrons alone, at long wavelengths", "birefringence": "of the electrons alone, at long wavelengths; in size"}, "values": {"electronic permittivity": 3.7, "refractive index": 1.92, "birefringence": 0.0285}, "details": {"electronic permittivity": "a mean over directions, with 3.66 along a and 3.77 along c of the calculated P6_3/mmc cell", "refractive index": "a mean over directions, with 1.91 along a and 1.94 along c of the calculated P6_3/mmc cell"}, "vCPU_hours": 0.84, "longest_run": "Our DFT code, r²SCAN+D4 finite-difference Γ-point phonons with their ground state (30 atoms, 32 k-points): 2.8 min on 16 vCPUs (Intel Xeon)", "time_is_shared_with": ["r²SCAN+D4"]}, {"method": "r²SCAN+D3", "program": "our DFT code", "structure_from": "r²SCAN+D3", "calculation": "the dielectric response", "qualified_as": {"refractive index": "of the electrons alone, at long wavelengths", "birefringence": "of the electrons alone, at long wavelengths; in size"}, "values": {"static permittivity": 16.4, "electronic permittivity": 3.7, "refractive index": 1.92, "birefringence": 0.0281}, "details": {"static permittivity": "a mean over directions, with 15.1 along a and 19 along c of the calculated P6_3/mmc cell", "electronic permittivity": "a mean over directions, with 3.66 along a and 3.77 along c of the calculated P6_3/mmc cell", "refractive index": "a mean over directions, with 1.91 along a and 1.94 along c of the calculated P6_3/mmc cell"}, "vCPU_hours": 0.68, "longest_run": "Our DFT code, r²SCAN+D3 DFPT Γ-point phonons, permittivity and Born charges with their ground state (30 atoms, 32 k-points, 32-point k-mesh for the density and further k-points of its own for the field's response): 2.6 min on 16 vCPUs (Intel Xeon)"}, {"method": "r²SCAN+D4", "program": "our DFT code", "structure_from": "r²SCAN+D4", "calculation": "the dielectric response", "values": {"static permittivity": 16.8}, "details": {"static permittivity": "a mean over directions, with 15.4 along a and 19.5 along c of the calculated P6_3/mmc cell"}, "vCPU_hours": 0.84, "longest_run": "Our DFT code, r²SCAN+D4 finite-difference Γ-point phonons with their ground state (30 atoms, 32 k-points): 2.8 min on 16 vCPUs (Intel Xeon)", "time_is_shared_with": ["r²SCAN"]}, {"method": "r²SCAN+rVV10", "program": "our DFT code", "structure_from": "r²SCAN+rVV10", "calculation": "the dielectric response", "values": {"static permittivity": 16.2}, "details": {"static permittivity": "a mean over directions, with 14.9 along a and 18.7 along c of the calculated P6_3/mmc cell"}, "vCPU_hours": 0.35, "longest_run": "Our DFT code, r²SCAN+rVV10 finite-difference Γ-point phonons with their ground state (30 atoms, 32 k-points): 61 s on 16 vCPUs (AMD EPYC)", "time_is_shared_with": ["r²SCAN"]}], "hybrid functionals": [{"method": "B3LYP", "program": "our DFT code", "structure_from": "B3LYP", "calculation": "the dielectric response", "qualified_as": {"refractive index": "of the electrons alone, at long wavelengths", "birefringence": "of the electrons alone, at long wavelengths; in size"}, "caution": "Some of these results are doubtful; see the notes after them.", "values": {"static permittivity": 20.8, "electronic permittivity": 3.53, "refractive index": 1.88, "birefringence": 0.0333}, "details": {"static permittivity": "a mean over directions, with 18.6 along a and 25.3 along c of the calculated P6_3/mmc cell", "electronic permittivity": "a mean over directions, with 3.49 along a and 3.61 along c of the calculated P6_3/mmc cell", "refractive index": "a mean over directions, with 1.87 along a and 1.9 along c of the calculated P6_3/mmc cell"}, "vCPU_hours": 16, "longest_run": "Our DFT code, B3LYP DFPT Γ-point phonons with their ground state (30 atoms, 18 k-points): 25 min on 32 vCPUs (Intel Xeon)"}, {"method": "HSE06", "program": "our DFT code", "structure_from": "HSE06", "calculation": "the dielectric response", "qualified_as": {"refractive index": "of the electrons alone, at long wavelengths", "birefringence": "of the electrons alone, at long wavelengths; in size"}, "caution": "Some of these results are doubtful; see the notes after them.", "values": {"static permittivity": 19.2, "electronic permittivity": 3.55, "refractive index": 1.88, "birefringence": 0.029}, "details": {"static permittivity": "a mean over directions, with 17.6 along a and 22.5 along c of the calculated P6_3/mmc cell", "electronic permittivity": "a mean over directions, with 3.52 along a and 3.63 along c of the calculated P6_3/mmc cell", "refractive index": "a mean over directions, with 1.88 along a and 1.9 along c of the calculated P6_3/mmc cell"}, "vCPU_hours": 7.4, "longest_run": "Our DFT code, HSE06 DFPT permittivity and Born charges with their ground state (30 atoms, 9 k-points): 14 min on 16 vCPUs (Intel Xeon)"}, {"method": "HSE06+D3", "program": "our DFT code", "structure_from": "HSE06+D3", "calculation": "the dielectric response", "qualified_as": {"refractive index": "of the electrons alone, at long wavelengths", "birefringence": "of the electrons alone, at long wavelengths; in size"}, "caution": "Some of these results are doubtful; see the notes after them.", "values": {"static permittivity": 16.4, "electronic permittivity": 3.58, "refractive index": 1.89, "birefringence": 0.0256}, "details": {"static permittivity": "a mean over directions, with 15.2 along a and 18.9 along c of the calculated P6_3/mmc cell", "electronic permittivity": "a mean over directions, with 3.55 along a and 3.65 along c of the calculated P6_3/mmc cell", "refractive index": "a mean over directions, with 1.88 along a and 1.91 along c of the calculated P6_3/mmc cell"}, "vCPU_hours": 5.0, "longest_run": "Our DFT code, HSE06 DFPT permittivity and Born charges with their ground state (30 atoms, 9 k-points): 6.8 min on 16 vCPUs (Intel Xeon)"}, {"method": "HSEsol", "program": "our DFT code", "structure_from": "HSEsol", "calculation": "the dielectric response", "qualified_as": {"refractive index": "of the electrons alone, at long wavelengths", "birefringence": "of the electrons alone, at long wavelengths; in size"}, "caution": "Some of these results are doubtful; see the notes after them.", "values": {"static permittivity": 17.8, "electronic permittivity": 3.6, "refractive index": 1.9, "birefringence": 0.0258}, "details": {"static permittivity": "a mean over directions, with 16.3 along a and 20.7 along c of the calculated P6_3/mmc cell", "electronic permittivity": "a mean over directions, with 3.57 along a and 3.66 along c of the calculated P6_3/mmc cell", "refractive index": "a mean over directions, with 1.89 along a and 1.91 along c of the calculated P6_3/mmc cell"}, "vCPU_hours": 9.7, "longest_run": "Our DFT code, HSEsol DFPT Γ-point phonons with their ground state (30 atoms, 18 k-points): 13 min on 32 vCPUs (AMD EPYC)"}, {"method": "PBE0", "program": "our DFT code", "structure_from": "PBE0", "calculation": "the dielectric response", "qualified_as": {"refractive index": "of the electrons alone, at long wavelengths", "birefringence": "of the electrons alone, at long wavelengths; in size"}, "caution": "Some of these results are doubtful; see the notes after them.", "values": {"static permittivity": 18.8, "electronic permittivity": 3.54, "refractive index": 1.88, "birefringence": 0.0286}, "details": {"static permittivity": "a mean over directions, with 17.2 along a and 22 along c of the calculated P6_3/mmc cell", "electronic permittivity": "a mean over directions, with 3.51 along a and 3.62 along c of the calculated P6_3/mmc cell", "refractive index": "a mean over directions, with 1.87 along a and 1.9 along c of the calculated P6_3/mmc cell"}, "vCPU_hours": 13, "longest_run": "Our DFT code, PBE0 DFPT Γ-point phonons with their ground state (30 atoms, 18 k-points): 19 min on 32 vCPUs (AMD EPYC)"}, {"method": "r²SCAN0", "program": "our DFT code", "structure_from": "r²SCAN0", "calculation": "the dielectric response", "qualified_as": {"refractive index": "of the electrons alone, at long wavelengths", "birefringence": "of the electrons alone, at long wavelengths; in size"}, "caution": "Some of these results are doubtful; see the notes after them.", "values": {"static permittivity": 15.8, "electronic permittivity": 3.41, "refractive index": 1.85, "birefringence": 0.0246}, "details": {"static permittivity": "a mean over directions, with 14.6 along a and 18.2 along c of the calculated P6_3/mmc cell", "electronic permittivity": "a mean over directions, with 3.38 along a and 3.47 along c of the calculated P6_3/mmc cell", "refractive index": "a mean over directions, with 1.84 along a and 1.86 along c of the calculated P6_3/mmc cell"}, "vCPU_hours": 21, "longest_run": "Our DFT code, r²SCAN0 DFPT Γ-point phonons with their ground state (30 atoms, 18 k-points): 37 min on 32 vCPUs (AMD EPYC)"}, {"method": "r²SCANh", "program": "our DFT code", "structure_from": "r²SCANh", "calculation": "the dielectric response", "qualified_as": {"refractive index": "of the electrons alone, at long wavelengths", "birefringence": "of the electrons alone, at long wavelengths; in size"}, "caution": "Some of these results are doubtful; see the notes after them.", "values": {"static permittivity": 16.6, "electronic permittivity": 3.56, "refractive index": 1.89, "birefringence": 0.0271}, "details": {"static permittivity": "a mean over directions, with 15.3 along a and 19.2 along c of the calculated P6_3/mmc cell", "electronic permittivity": "a mean over directions, with 3.53 along a and 3.63 along c of the calculated P6_3/mmc cell", "refractive index": "a mean over directions, with 1.88 along a and 1.9 along c of the calculated P6_3/mmc cell"}, "vCPU_hours": 19, "longest_run": "Our DFT code, r²SCANh DFPT Γ-point phonons with their ground state (30 atoms, 18 k-points): 31 min on 32 vCPUs (AMD EPYC)"}]}, "notes_on_the_results": {"notes_on_several_methods": [{"methods": ["B3LYP", "HSE06", "HSE06+D3", "HSEsol", "PBE0", "r²SCAN0", "r²SCANh"], "note": "The field's k-mesh was a little too coarse. So the response is corrected by two thirds of the change that r²SCAN shows from that mesh to a converged one, since HSE06's electronic permittivity changed by about that share in our tests."}]}}